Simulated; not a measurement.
{"material": "In₀.₁₂₅Al₀.₈₇₅N/Al₀.₁₈₇₅Ga₀.₈₁₂₅N on AlN(0001)", "family": "junctions of wurtzite nitrides and oxides", "design": {"substrate": "AlN", "face": "0001", "first": "In0.125Al0.875N", "second": "Al0.1875Ga0.8125N"}, "junction": "In₀.₁₂₅Al₀.₈₇₅N/Al₀.₁₈₇₅Ga₀.₈₁₂₅N on AlN(0001)", "substrate": "AlN", "face": "0001", "method": "VASP. Each layer is strained to the substrate's lattice and relaxed in r²SCAN+rVV10. Its band edges are HSE06's, plus the shift that spin–orbit coupling gives the valence edge in r²SCAN. A superlattice of the two, relaxed in r²SCAN, lines them up. An alloy's conduction edge is the centre of its lowest unfolded valley.", "check_against_measurements": {"summary": "Against ten measured wurtzite junctions, all with GaN or ZnO as one side, changes in the barrier for holes were worse than predicting none. That comes from ScAlN on GaN, which missed a second-hand value (Jin et al., 2020, as quoted by Lonergan et al., 2026) by 0.79 eV. Our DFT code gives the same barrier within 0.01, and the cause is unchecked. Scandium was left out of these rules after that was seen. The other nine missed by 0.07 on average, where their measured barriers average only 0.11 and none is over 0.25, so they miss the bar too. Of four barriers for electrons, two came out at about half the measured value, and one at over twice it. Larger barriers are unchecked, and the gaps weren't scored.", "properties": {"barrier for electrons": {"bar": "missed, with only four measured junctions against the six needed, which were 0.18 eV off on barriers that average 0.33", "least_change_taken_as_resolved": "0.35 eV"}, "barrier for holes": {"bar": "missed, with an error in a change of 0.25 eV, or 0.09 without one junction with scandium, where predicting no change has 0.17 and the bar is half of that", "least_change_taken_as_resolved": "0.35 eV"}}, "failed": {"barrier for holes, counting one junction with scandium, which was then left out of the family": "an error in a change of 0.25 eV, against a bar of 0.09 and 0.17 for predicting no change"}}, "limits": "The atoms are at rest and the interfaces abrupt. Each layer is taken as coherent and uniform, whether or not it could be grown so. This method's gaps are mostly too small, by up to about 0.3 eV in cubic III–V compounds, 0.5 in cubic II–VI ones and 0.9 in ZnO, so it can close a narrow gap that is really open. On this polar face the layers' polarisation gives them fields. The barriers are the steps at the interfaces, without those. An alloy's small cell can split its top valence bands without any strain, which lifts its valence edge. The small cell also mixes the valleys, so the conduction edge can lie 0.3 eV above the cell's lowest level, and is then uncertain by about 0.1. The line-up is the mean over two cuts of the alloy's cell, of which the first is shown.", "definition": "A barrier is the step in energy that a carrier meets in passing from the first layer into the second, as the mean of the superlattice's two interfaces. For electrons it is the second layer's conduction edge less the first's, and for holes the first layer's valence edge less the second's.", "barriers_eV": {"HSE06": {"electrons": -0.362, "holes": -0.407}, "HSE06 with spin–orbit coupling": {"electrons": -0.362, "holes": -0.407}}, "alignment_as_calculated": "of type I, with both carriers in the second layer", "fields_along_0001_in_the_superlattices_layers_MV_per_cm": [2.6, -1.9], "first_layer": {"material": "In0.125Al0.875N", "cell": "one special quasirandom structure of 32 atoms", "unstrained_a_by_Vegards_law_A": 3.157, "mean_strain_in_plane_percent": -1.74, "strain_along_growth_axis_percent": 1.14, "mean_tensile_stress_in_plane_GPa": -8.2, "mean_bond_lengths_A": {"Al–N": 1.885, "In–N": 2.076}, "band_gap_eV": {"HSE06": 4.462, "HSE06 with spin–orbit coupling": 4.462}, "HSE06_valleys_above_conduction_edge_eV": {"Γ": [0.0], "U": [1.21, 1.26, 1.21], "K": [1.4], "M": [2.06, 2.16, 2.06]}, "r2SCAN_splitting_of_top_two_valence_bands_by_strain_and_the_cells_low_symmetry_eV": 0.077, "structure_before_relaxing": {"cell_A": [[6.204, 0.0, 0.0], [-3.102, 5.373, 0.0], [0.0, 0.0, 10.233]], "symbols": ["In", "N", "Al", "N", "Al", "N", "Al", "N", "Al", "N", "In", "N", "Al", "N", "Al", "N", "Al", "N", "Al", "N", "Al", "N", "Al", "N", "Al", "N", "Al", "N", "Al", "N", "Al", "N"], "positions_A": [[-0.0, 1.791, 1.279], [-0.0, 1.791, 3.198], [1.551, 0.895, 3.838], [1.551, 0.895, 0.64], [-0.0, 1.791, 6.396], [-0.0, 1.791, 8.315], [1.551, 0.895, 8.954], [1.551, 0.895, 5.756], [-1.551, 4.477, 1.279], [-1.551, 4.477, 3.198], [-0.0, 3.582, 3.838], [-0.0, 3.582, 0.64], [-1.551, 4.477, 6.396], [-1.551, 4.477, 8.315], [-0.0, 3.582, 8.954], [-0.0, 3.582, 5.756], [3.102, 1.791, 1.279], [3.102, 1.791, 3.198], [4.653, 0.895, 3.838], [4.653, 0.895, 0.64], [3.102, 1.791, 6.396], [3.102, 1.791, 8.315], [4.653, 0.895, 8.954], [4.653, 0.895, 5.756], [1.551, 4.477, 1.279], [1.551, 4.477, 3.198], [3.102, 3.582, 3.838], [3.102, 3.582, 0.64], [1.551, 4.477, 6.396], [1.551, 4.477, 8.315], [3.102, 3.582, 8.954], [3.102, 3.582, 5.756]]}, "structure_after_relaxing": {"cell_A": [[6.204, 0.0, 0.0], [-3.102, 5.373, 0.0], [0.0, 0.0, 10.241]], "symbols": ["In", "N", "Al", "N", "Al", "N", "Al", "N", "Al", "N", "In", "N", "Al", "N", "Al", "N", "Al", "N", "Al", "N", "Al", "N", "Al", "N", "Al", "N", "Al", "N", "Al", "N", "Al", "N"], "positions_A": [[-0.0, 1.782, 1.286], [-0.0, 1.664, 3.379], [1.564, 0.88, 3.88], [1.681, 0.839, 0.543], [0.0, 1.753, 6.446], [-0.0, 1.773, 8.353], [1.572, 0.89, 8.92], [1.561, 0.873, 5.794], [-1.556, 4.494, 1.21], [-1.668, 4.561, 3.104], [0.0, 3.639, 3.927], [0.0, 3.721, 0.556], [-1.578, 4.474, 6.457], [-1.576, 4.475, 8.335], [0.0, 3.596, 8.904], [0.0, 3.576, 6.029], [3.102, 1.781, 1.258], [3.102, 1.789, 3.208], [4.64, 0.88, 3.88], [4.523, 0.839, 0.543], [3.102, 1.793, 6.39], [3.102, 1.802, 8.282], [4.632, 0.89, 8.92], [4.643, 0.873, 5.794], [1.556, 4.494, 1.21], [1.668, 4.561, 3.104], [3.102, 3.6, 3.799], [3.102, 3.569, 0.624], [1.578, 4.474, 6.457], [1.576, 4.475, 8.335], [3.102, 3.57, 8.959], [3.102, 3.583, 5.736]]}}, "second_layer": {"material": "Al0.1875Ga0.8125N", "cell": "one special quasirandom structure of 32 atoms", "unstrained_a_by_Vegards_law_A": 3.167, "mean_strain_in_plane_percent": -2.05, "strain_along_growth_axis_percent": 1.1, "mean_tensile_stress_in_plane_GPa": -9.9, "mean_bond_lengths_A": {"Al–N": 1.876, "Ga–N": 1.926}, "band_gap_eV": {"HSE06": 3.694, "HSE06 with spin–orbit coupling": 3.693}, "HSE06_valleys_above_conduction_edge_eV": {"Γ": [0.0], "U": [1.72, 1.75, 1.72], "K": [2.28], "M": [2.92, 2.97, 2.92]}, "r2SCAN_splitting_of_top_two_valence_bands_by_strain_and_the_cells_low_symmetry_eV": 0.01, "structure_before_relaxing": {"cell_A": [[6.204, 0.0, 0.0], [-3.102, 5.373, 0.0], [0.0, 0.0, 10.413]], "symbols": ["Al", "N", "Ga", "N", "Ga", "N", "Ga", "N", "Ga", "N", "Ga", "N", "Ga", "N", "Ga", "N", "Al", "N", "Ga", "N", "Ga", "N", "Ga", "N", "Ga", "N", "Al", "N", "Ga", "N", "Ga", "N"], "positions_A": [[-0.0, 1.791, 1.302], [-0.0, 1.791, 3.254], [1.551, 0.895, 3.905], [1.551, 0.895, 0.651], [-0.0, 1.791, 6.508], [-0.0, 1.791, 8.46], [1.551, 0.895, 9.111], [1.551, 0.895, 5.857], [-1.551, 4.477, 1.302], [-1.551, 4.477, 3.254], [-0.0, 3.582, 3.905], [-0.0, 3.582, 0.651], [-1.551, 4.477, 6.508], [-1.551, 4.477, 8.46], [-0.0, 3.582, 9.111], [-0.0, 3.582, 5.857], [3.102, 1.791, 1.302], [3.102, 1.791, 3.254], [4.653, 0.895, 3.905], [4.653, 0.895, 0.651], [3.102, 1.791, 6.508], [3.102, 1.791, 8.46], [4.653, 0.895, 9.111], [4.653, 0.895, 5.857], [1.551, 4.477, 1.302], [1.551, 4.477, 3.254], [3.102, 3.582, 3.905], [3.102, 3.582, 0.651], [1.551, 4.477, 6.508], [1.551, 4.477, 8.46], [3.102, 3.582, 9.111], [3.102, 3.582, 5.857]]}, "structure_after_relaxing": {"cell_A": [[6.204, 0.0, 0.0], [-3.102, 5.373, 0.0], [0.0, 0.0, 10.397]], "symbols": ["Al", "N", "Ga", "N", "Ga", "N", "Ga", "N", "Ga", "N", "Ga", "N", "Ga", "N", "Ga", "N", "Al", "N", "Ga", "N", "Ga", "N", "Ga", "N", "Ga", "N", "Al", "N", "Ga", "N", "Ga", "N"], "positions_A": [[-0.0, 1.789, 1.3], [-0.0, 1.792, 3.18], [1.552, 0.903, 3.887], [1.554, 0.933, 0.688], [0.0, 1.788, 6.511], [-0.0, 1.788, 8.449], [1.553, 0.898, 9.13], [1.551, 0.898, 5.828], [-1.553, 4.476, 1.319], [-1.584, 4.458, 3.262], [-0.0, 3.575, 3.899], [0.0, 3.545, 0.663], [-1.558, 4.475, 6.495], [-1.553, 4.481, 8.443], [-0.0, 3.583, 9.116], [0.0, 3.579, 5.839], [3.102, 1.792, 1.312], [3.102, 1.831, 3.203], [4.652, 0.903, 3.887], [4.65, 0.933, 0.688], [3.102, 1.796, 6.498], [3.102, 1.791, 8.438], [4.651, 0.898, 9.13], [4.653, 0.898, 5.828], [1.553, 4.476, 1.319], [1.585, 4.458, 3.262], [3.102, 3.574, 3.89], [3.102, 3.542, 0.659], [1.558, 4.475, 6.495], [1.553, 4.481, 8.443], [3.102, 3.58, 9.119], [3.102, 3.579, 5.778]]}}, "superlattice_before_relaxing": {"cell_A": [[6.204, 0.0, 0.0], [-3.102, 5.373, 0.0], [0.0, 0.0, 30.958]], "symbols": ["In", "N", "Al", "N", "Al", "N", "Al", "N", "Al", "N", "In", "N", "Al", "N", "Al", "N", "Al", "N", "Al", "N", "Al", "N", "Al", "N", "Al", "N", "Al", "N", "Al", "N", "Al", "N", "In", "N", "Al", "N", "Al", "N", "In", "N", "Al", "N", "Al", "N", "Al", "N", "Al", "N", "Al", "N", "Ga", "N", "Ga", "N", "Ga", "N", "Ga", "N", "Ga", "N", "Ga", "N", "Ga", "N", "Al", "N", "Ga", "N", "Ga", "N", "Ga", "N", "Ga", "N", "Al", "N", "Ga", "N", "Ga", "N", "Al", "N", "Ga", "N", "Ga", "N", "Ga", "N", "Al", "N", "Ga", "N", "Ga", "N", "Al", "N"], "positions_A": [[0.0, 1.782, 1.286], [0.0, 1.664, 3.379], [1.564, 0.88, 3.88], [1.681, 0.839, 0.543], [-0.0, 1.753, 6.446], [-0.0, 1.773, 8.353], [1.572, 0.89, 8.92], [1.561, 0.873, 5.794], [-1.556, 4.494, 1.21], [-1.668, 4.561, 3.104], [-0.0, 3.639, 3.927], [-0.0, 3.721, 0.556], [-1.578, 4.474, 6.457], [-1.576, 4.475, 8.335], [0.0, 3.596, 8.904], [0.0, 3.576, 6.029], [3.102, 1.781, 1.258], [3.102, 1.789, 3.208], [4.64, 0.88, 3.88], [4.523, 0.839, 0.543], [3.102, 1.793, 6.39], [3.102, 1.802, 8.282], [4.632, 0.89, 8.92], [4.643, 0.873, 5.794], [1.556, 4.494, 1.21], [1.668, 4.561, 3.104], [3.102, 3.6, 3.799], [3.102, 3.569, 0.624], [1.578, 4.474, 6.457], [1.576, 4.475, 8.335], [3.102, 3.57, 8.959], [3.102, 3.583, 5.736], [0.0, 1.782, 11.527], [0.0, 1.664, 13.62], [1.564, 0.88, 14.121], [1.681, 0.839, 10.785], [-1.556, 4.494, 11.451], [-1.668, 4.561, 13.345], [-0.0, 3.639, 14.168], [-0.0, 3.721, 10.798], [3.102, 1.781, 11.499], [3.102, 1.789, 13.449], [4.64, 0.88, 14.121], [4.523, 0.839, 10.785], [1.556, 4.494, 11.451], [1.668, 4.561, 13.345], [3.102, 3.6, 14.04], [3.102, 3.569, 10.865], [-0.0, 1.789, 16.662], [-0.0, 1.792, 18.542], [1.552, 0.903, 19.249], [1.554, 0.933, 16.05], [0.0, 1.788, 21.872], [-0.0, 1.788, 23.811], [1.553, 0.898, 24.492], [1.551, 0.898, 21.19], [-1.553, 4.476, 16.681], [-1.584, 4.458, 18.624], [-0.0, 3.575, 19.261], [0.0, 3.545, 16.025], [-1.558, 4.475, 21.857], [-1.553, 4.481, 23.805], [-0.0, 3.583, 24.478], [0.0, 3.579, 21.201], [3.102, 1.792, 16.674], [3.102, 1.831, 18.565], [4.652, 0.903, 19.249], [4.65, 0.933, 16.05], [3.102, 1.796, 21.86], [3.102, 1.791, 23.8], [4.651, 0.898, 24.492], [4.653, 0.898, 21.19], [1.553, 4.476, 16.681], [1.585, 4.458, 18.624], [3.102, 3.574, 19.252], [3.102, 3.542, 16.021], [1.558, 4.475, 21.857], [1.553, 4.481, 23.805], [3.102, 3.58, 24.481], [3.102, 3.579, 21.14], [-0.0, 1.789, 27.059], [-0.0, 1.792, 28.94], [1.552, 0.903, 29.646], [1.554, 0.933, 26.448], [-1.553, 4.476, 27.079], [-1.584, 4.458, 29.021], [-0.0, 3.575, 29.659], [0.0, 3.545, 26.423], [3.102, 1.792, 27.072], [3.102, 1.831, 28.962], [4.652, 0.903, 29.646], [4.65, 0.933, 26.448], [1.553, 4.476, 27.079], [1.585, 4.458, 29.021], [3.102, 3.574, 29.649], [3.102, 3.542, 26.418]]}, "superlattice_after_relaxing": {"cell_A": [[6.204, 0.0, 0.0], [-3.102, 5.373, 0.0], [0.0, 0.0, 30.958]], "symbols": ["In", "N", "Al", "N", "Al", "N", "Al", "N", "Al", "N", "In", "N", "Al", "N", "Al", "N", "Al", "N", "Al", "N", "Al", "N", "Al", "N", "Al", "N", "Al", "N", "Al", "N", "Al", "N", "In", "N", "Al", "N", "Al", "N", "In", "N", "Al", "N", "Al", "N", "Al", "N", "Al", "N", "Al", "N", "Ga", "N", "Ga", "N", "Ga", "N", "Ga", "N", "Ga", "N", "Ga", "N", "Ga", "N", "Al", "N", "Ga", "N", "Ga", "N", "Ga", "N", "Ga", "N", "Al", "N", "Ga", "N", "Ga", "N", "Al", "N", "Ga", "N", "Ga", "N", "Ga", "N", "Al", "N", "Ga", "N", "Ga", "N", "Al", "N"], "positions_A": [[0.0, 1.782, 1.322], [0.0, 1.675, 3.405], [1.565, 0.889, 3.894], [1.679, 0.846, 0.579], [0.0, 1.759, 6.449], [0.0, 1.778, 8.349], [1.572, 0.895, 8.917], [1.563, 0.878, 5.799], [-1.566, 4.5, 1.232], [-1.675, 4.571, 3.118], [-0.0, 3.655, 3.937], [-0.0, 3.728, 0.627], [-1.577, 4.479, 6.463], [-1.576, 4.48, 8.332], [0.0, 3.601, 8.903], [0.0, 3.582, 6.032], [3.102, 1.797, 1.271], [3.102, 1.799, 3.216], [4.639, 0.889, 3.894], [4.525, 0.846, 0.579], [3.102, 1.798, 6.397], [3.102, 1.808, 8.28], [4.632, 0.895, 8.917], [4.641, 0.878, 5.799], [1.566, 4.5, 1.232], [1.675, 4.571, 3.118], [3.102, 3.608, 3.819], [3.102, 3.578, 0.606], [1.577, 4.479, 6.463], [1.576, 4.48, 8.332], [3.102, 3.575, 8.958], [3.102, 3.588, 5.743], [-0.0, 1.786, 11.514], [0.0, 1.666, 13.599], [1.566, 0.887, 14.101], [1.681, 0.843, 10.773], [-1.556, 4.5, 11.442], [-1.669, 4.567, 13.33], [0.0, 3.644, 14.146], [0.0, 3.727, 10.789], [3.102, 1.784, 11.485], [3.102, 1.79, 13.421], [4.638, 0.887, 14.101], [4.523, 0.843, 10.773], [1.556, 4.5, 11.442], [1.67, 4.567, 13.33], [3.102, 3.598, 14.013], [3.102, 3.574, 10.855], [0.0, 1.745, 16.665], [-0.0, 1.756, 18.55], [1.557, 0.894, 19.253], [1.565, 0.91, 16.01], [0.0, 1.781, 21.866], [-0.0, 1.783, 23.809], [1.55, 0.892, 24.489], [1.554, 0.89, 21.194], [-1.585, 4.474, 16.714], [-1.599, 4.449, 18.649], [-0.0, 3.554, 19.235], [0.0, 3.54, 16.231], [-1.554, 4.466, 21.852], [-1.55, 4.476, 23.802], [-0.0, 3.576, 24.475], [0.0, 3.568, 21.188], [3.102, 1.788, 16.642], [3.102, 1.827, 18.547], [4.647, 0.894, 19.253], [4.639, 0.909, 16.01], [3.102, 1.785, 21.868], [3.102, 1.782, 23.807], [4.653, 0.892, 24.489], [4.65, 0.89, 21.194], [1.585, 4.474, 16.714], [1.599, 4.449, 18.649], [3.102, 3.558, 19.272], [3.102, 3.537, 15.932], [1.554, 4.466, 21.852], [1.55, 4.476, 23.802], [3.102, 3.577, 24.466], [3.102, 3.565, 21.156], [-0.0, 1.79, 27.06], [-0.0, 1.801, 28.955], [1.572, 0.905, 29.613], [1.55, 0.932, 26.446], [-1.557, 4.472, 27.066], [-1.592, 4.458, 29.006], [-0.0, 3.599, 29.647], [-0.0, 3.543, 26.422], [3.102, 1.797, 27.046], [3.102, 1.848, 28.927], [4.632, 0.905, 29.613], [4.654, 0.932, 26.446], [1.557, 4.472, 27.066], [1.592, 4.458, 29.006], [3.102, 3.574, 29.648], [3.102, 3.543, 26.401]]}, "run_times": ["r²SCAN+rVV10 relaxation of a strained layer in VASP, 2 runs (32 atoms): 1,366 to 1,829 s each on 16 vCPUs (AMD EPYC).", "r²SCAN and HSE06 levels of a strained layer in VASP, 2 runs (32 atoms): 829 to 1,935 s each on 16 vCPUs (AMD EPYC, Intel Xeon).", "r²SCAN levels of a strained layer, without and with spin–orbit coupling, in VASP, 2 runs (32 atoms): 516 to 1,033 s each on 16 vCPUs (AMD EPYC).", "r²SCAN relaxation of the superlattice in VASP, 2 runs (96 atoms): 1,722 to 2,438 s each on 60 vCPUs (Intel Xeon)."]}